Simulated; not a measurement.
{"fragment": "Ru(cyclo[CCHCHCHCHCH])(chd)", "formula": "RuC12H13", "abbreviations": {"chd": "1,3-cyclohexadiene, C6H8"}, "face": "Ru(10-11)", "about": "Part of a network of reactions for the thermal atomic layer deposition of Ru on itself. The slab was cut from the crystal at rev-vdW-DF2's lattice (a = 2.711, c = 4.276 Å), and is 6.5 Å thick, with its lowest 50% of atoms held. In rev-vdW-DF2 its surface energy is 10% above that of the lowest face that was tried, (0001). In rev-vdW-DF2's tests of this slab with Cl, CO and an adatom, a finer k-mesh than the energies' moved an energy of adsorption by up to 0.02 eV (1.0%), a wider cell (where the site was the same) by 0.008 eV (0.4%), and more held layers by 0.09 eV (4.8%), where the percentages are of those energies' mean size.", "method": "Plane-wave PAW DFT. rev-vdW-DF2 made the structures and vibrations, from starts that learned potentials proposed, and r²SCAN+rVV10, optB88-vdW and RPBE are single points on those structures. optB88-vdW is close kin to rev-vdW-DF2, so their agreement shows little, and RPBE has no dispersion, so it binds large fragments too weakly. A star marks what is adsorbed. Each fragment is alone in its cell on a clean face, where a film that grows is crowded and rough. Energies are electronic, with no zero-point energy unless they say so. The slab is Ru96, with its lowest 48 atoms held, in a cell of 1.59 nm² by 25 Å, with a dipole correction. Its k-mesh is 2×2 shifted for structures and 2×2 shifted for energies, which are extrapolated from a Gaussian smearing of 0.2 eV. Each energy had a search for lower electronic states. rev-vdW-DF2's also tested for a magnet, and the other methods have spin only where it found one. Free molecules and solids were relaxed in rev-vdW-DF2 too, in cells and meshes of their own, and each method has one cutoff for them and the slab. Atoms count as bonded within 1.22 times the sum of their covalent radii plus 0.1 Å, and hollows of different stacking aren't told apart. Wavenumbers are with the slab held still, so by the reduced mass the stretch of a bond to one of its atoms is too low, by up to about half where that atom is much the lighter.", "search": "The learned potential PET-MAD relaxed 112 starts, which were made by docking it at random sites. It then tried 96 changes to the lowest. Another learned potential relaxed 144 more starts. DFT relaxed 4 of the proposed structures.", "known_errors": ["Against 9 binding energies of H, O and small molecules on Ru, Rh and Ir, derived from measurements, the mean absolute error was 0.33 eV (29% of the mean size) in rev-vdW-DF2, 0.49 (43%) in r²SCAN+rVV10, 0.33 (29%) in optB88-vdW and 0.29 (25%) in RPBE. In rev-vdW-DF2, all of them were too strong. RPBE's error is mostly that of NH₃ and two alkanes, which it binds too weakly or not at all. In rev-vdW-DF2, 7 differences between them of over 0.2 eV (0.61 on average) were 25% off, and 100% had the right sign. So rev-vdW-DF2 missed our pass mark (0.2 eV and 25%, with differences under 50% off and 85% right in sign). Trends between faces are barely tested. No measured case had a halogen, a precursor or a large ligand, or was on Mo or a compound.", "In all 26 whole reactions that were checked against tabulated enthalpies (of metal halides, carbonyls and RuO₄), all four methods put the way from the gaseous precursor to the film too far uphill, by a mean 1.6 to 1.9 eV a molecule (47% to 57% of the mean size). Their spread doesn't show this error, and how it's shared among the steps is unknown.", "A random 75 early fragments were searched again, about three times as hard and from another seed. In rev-vdW-DF2 that found a state over 0.1 eV lower (3% of a mean formation energy) in 6 of them, by at most 0.8 eV. The larger ones among them had had about 50 to 65 starts on PET-MAD, where later ones have 112."], "first_starts_that_became_something_else_on_PET-MAD": {"Ru(cyclo[CCCHCHCHCH])(chd)* + H*": 6, "Ru(chd)* + cyclo[CCHCHCHCHCH]*": 3, "Ru(cyclo[CCHCH2CH2CHCH])(cyclo[CCHCHCHCHCH])* + H*": 3, "RuH(cyclo[CCH2CH2CHCHCH])(cyclo[CCHCHCHCHCH])*": 2, "others": 8}, "formation_energy_eV": {"reaction": "Ru(solid) + 12 CH4(g) → Ru(cyclo[CCHCHCHCHCH])(chd)* + 17.5 H2(g)", "rev-vdW-DF2": 9.31, "r²SCAN+rVV10": 10.44, "optB88-vdW": 9.44, "RPBE": 13.6, "range": "4.29 eV, 40% of their mean size (1.13 eV without RPBE)", "signs": "agree"}, "in_rev-vdW-DF2": {"bonded": "Ru to 4 Ru; C to 1 Ru (×7)", "bonds_to_the_slab_Å": {"Ru1–Ru(s)": [2.53, 2.59, 2.63, 2.8], "C14–Ru(s)": [2.41], "C16–Ru(s)": [2.16], "C17–Ru(s)": [2.5], "C19–Ru(s)": [2.16], "C21–Ru(s)": [2.26], "C23–Ru(s)": [2.26], "C25–Ru(s)": [2.14]}, "own_bonds_Å": {"Ru1–C2": 2.17, "Ru1–C4": 2.19, "C2–C4": 1.42, "Ru1–C6": 2.21, "C4–C6": 1.43, "C6–C8": 1.51, "C8–C11": 1.54, "Ru1–C14": 2.25, "C2–C14": 1.45, "C11–C14": 1.52, "Ru1–C16": 2.07, "C16–C17": 1.45, "C17–C19": 1.44, "C19–C21": 1.43, "C21–C23": 1.46, "C16–C25": 1.48, "C23–C25": 1.43}, "bader_charge_e": -0.44, "bader_charges_e": {"Ru1": 0.42, "C2": -0.1, "C4": -0.1, "C6": -0.1, "C8": 0.05, "C11": 0.05, "C14": -0.21, "C16": -0.26, "C17": -0.11, "C19": -0.11, "C21": -0.11, "C23": -0.11, "C25": -0.12}, "work_function_eV": {"clean": 5.2, "with_it": 4.25}, "d_band_centre_of_the_bonded_atoms_when_clean_eV": -1.37, "largest_move_of_a_slab_atom_Å": 0.18, "wavenumbers_cm-1": "55 75 78 95 102 129 156 162 202 219 258 296 299 316 354 370 399 462 504 508 514 555 585 588 630 751 756 772 785 799 820 832 840 855 866 885 891 912 936 965 970 977 983 998 1052 1066 1088 1101 1110 1154 1194 1197 1242 1268 1282 1304 1331 1337 1346 1381 1392 1405 1406 1416 1430 2653 2816 2889 2906 2921 3015 3025 3042 3043 3055 3062 3075 3087", "poses_and_their_eV_above_it_on_the_structures_mesh": [["Ru to 4 Ru; C to 1 Ru (×7)", 0.0], ["Ru to 4 Ru; C to 1 Ru (×7)", 0.07], ["Ru to 4 Ru; C to 1 Ru (×5); C to 2 Ru", 0.13]], "structure_Å": "Ru1 0.00 0.00 1.71; C2 0.54 1.41 3.28; H3 1.57 1.77 3.35; C4 0.11 0.19 3.89; H5 0.81 -0.44 4.43; C6 -1.21 -0.23 3.55; H7 -1.48 -1.26 3.81; C8 -2.36 0.75 3.47; H9 -3.12 0.36 2.77; H10 -2.86 0.81 4.46; C11 -1.88 2.14 3.02; H12 -2.56 2.55 2.25; H13 -1.90 2.86 3.87; C14 -0.46 2.07 2.47; H15 -0.10 3.03 2.02; C16 0.87 -1.87 1.90; C17 0.13 -3.11 2.04; H18 -0.95 -3.07 2.20; C19 0.79 -4.37 2.25; H20 0.23 -5.22 2.64; C21 2.21 -4.43 2.07; H22 2.72 -5.37 2.32; C23 3.00 -3.20 2.10; H24 4.02 -3.27 2.47; C25 2.32 -1.94 2.14; H26 2.82 -1.07 2.58; Ru(s) 0.28 -1.81 -0.18; Ru(s) 1.98 0.31 -0.25; Ru(s) -0.03 2.02 0.10; Ru(s) -1.89 -0.17 0.04; Ru(s) 1.07 -4.40 0.11; Ru(s) 2.92 -2.18 0.09"}, "notes_on_the_results": {"doubts": ["It has a ring that lies on the slab, and holds its Ru by only one carbon, so it's well on the way to splitting."]}, "run_times": ["a search for a fragment's poses with the learned potential PET-MAD (122 atoms): 1,291 s on 16 vCPUs (AMD EPYC).", "relaxations with a learned potential, and not DFT (122 atoms): 41 s on one shared H100.", "rev-vdW-DF2 relaxation of a slab, 5 runs (96 to 122 atoms): 107 to 1,012 s each on 16 vCPUs (AMD EPYC, Intel Xeon).", "rev-vdW-DF2 single point on a slab, with a search for lower electronic states, 3 runs (96 to 122 atoms): 45 to 956 s each on 16 vCPUs (AMD EPYC, Intel Xeon).", "r²SCAN+rVV10 single point on a slab, with a search for lower electronic states, 2 runs (96 to 122 atoms): 283 to 422 s each on 16 vCPUs (AMD EPYC, Intel Xeon).", "optB88-vdW single point on a slab, with a search for lower electronic states, 2 runs (96 to 122 atoms): 58 to 134 s each on 16 vCPUs (AMD EPYC, Intel Xeon).", "RPBE single point on a slab, with a search for lower electronic states, 2 runs (96 to 122 atoms): 39 to 193 s each on 16 vCPUs (AMD EPYC, Intel Xeon).", "rev-vdW-DF2 force constants of an adsorbate by finite differences in the DFT code, 5 runs (122 atoms): 1,269 to 3,395 s each on 16 vCPUs (AMD EPYC, Intel Xeon)."]}